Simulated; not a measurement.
{"formula": "MnS", "space_group": "F-43m", "property": "the electronic and static permittivities, Born charges and optical vibrations at Γ", "method": {"name": "the dielectric response, starting from the crystal as relaxed in r²SCAN0", "program": "our DFT code", "run_in": "PBEsol+U", "as_run": ["Perturbation theory here doesn't take r²SCAN0 with spin, so the crystal was relaxed again in PBEsol+U, with a U of 3.9 eV on Mn. Its cell is then 1.1% smaller, and its gap on the k-mesh is 2.82 eV."], "in_general": "Perturbation theory gives the electronic permittivity and Born charges, without dispersion corrections. Where it can't take the ground state's functional, the crystal is relaxed in another. Harmonic vibrations give the ions' part. Against measurements, r²SCAN's electronic permittivity was typically 5% off (HSE06's 2%), at worst 31% high or 66% low, and the top frequency 3%. Across 120 crystals, r²SCAN's static permittivity was typically 4% off below 20, and 21% above. Our DFT code gives the electrons' response and force constants. A repeat uses VASP. Our own scripts take slopes where VASP gives only forces or Berry phases, impose symmetry and sum rules, find the modes, and apply Gonze and Lee's formulas.", "caveats": ["In our tests on other crystals, without a U, PBEsol's electronic permittivity was typically 10% above measurement, and more at narrow gaps."]}, "notes": ["Our DFT code calculated the response to a field and the vibrations at Γ by perturbation theory in PBEsol+U, for the relaxed crystal, in its magnetic order and averaged over that order's domains."], "structure": {"cell": {"a": 5.626}, "sites": [["Mn", "4a", 0, 0, 0], ["S", "4c", 0.25, 0.25, 0.25]], "relaxed_in": "r²SCAN0", "starting_structure": "a measured one from the Crystallography Open Database"}, "values": {"electronic_permittivity": 5.39, "static_permittivity": 7.9, "refractive_index": 2.321, "birefringence": 0, "lowest_optical_vibration_at_Γ_in_cm⁻¹": 284, "highest_vibration_at_Γ_without_the_longitudinal_shift_in_cm⁻¹": 284, "highest_vibration_at_Γ_with_the_longitudinal_shift_in_cm⁻¹": 343}, "notes_on_the_results": {"notes": ["Perturbation theory here doesn't take r²SCAN0 with spin, so the crystal was relaxed again in PBEsol+U, with a U of 3.9 eV on Mn. Its cell is then 1.1% smaller, and its gap on the k-mesh is 2.82 eV. In our tests on other crystals, without a U, PBEsol's electronic permittivity was typically 10% above measurement, and more at narrow gaps.", "Electronic permittivity ε∞, with the ions held: 5.39. Well below the gap and above the vibrations, the mean gives a refractive index of 2.321.", "Born charges in e, as means over directions: Mn +1.90, S −1.90.", "Static permittivity, with the ions free and the cell held: 7.85. The ions' part comes from the vibration at 284 cm⁻¹, whose kinetic energy is 63% S and 37% Mn.", "Optical vibrations at Γ, without the longitudinal shift, in cm⁻¹: 284* (×3). Those marked * are infrared-active. With the field that a long polar wave brings, the highest frequency in any direction is 343 cm⁻¹."]}, "run_times": {"this_calculation": ["Our DFT code, PBEsol+U single point, 2 runs (8 atoms, spin-polarised): 9 s (75 k-points) and 24 s (245 k-points) on 4 vCPUs (Intel Xeon).", "Our DFT code, PBEsol+U relaxation (8 atoms, 75 k-points, spin-polarised, 4 steps): 34 s on 4 vCPUs (Intel Xeon).", "Our DFT code, PBEsol+U single point with band energies, 2 runs (8 atoms, 245 k-points, spin-polarised): 25 s (bands at 3 k-points) and 41 s (bands at 38 k-points) on 4 vCPUs (Intel Xeon).", "Our DFT code, PBEsol+U DFPT Γ-point phonons, permittivity and Born charges with their ground state (8 atoms, 75 k-points, 144-point k-mesh for the field's response in a reduced basis, spin-polarised): 6.6 min on 16 vCPUs (Intel Xeon).", "Together these used 1.9 vCPU-hours."]}}